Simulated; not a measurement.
{"formula": "GeIrS4", "space_group": "C2/m", "property": "relaxed structure and formation energy", "method": {"name": "r²SCAN+rVV10", "program": "dft", "known_error": "On layered crystals in our tests, it missed measured formation enthalpies by 0.08 eV per atom and volumes by 1.9% on average. Its competing phases and elements may have used any of our builds. Put on one zero, their energies agreed within 0.13 meV per atom in nine of ten, but about one magnetic run in fifty ended in another state."}, "notes": ["A learned potential took the relaxation's first steps, and DFT finished it. No distortion of lower symmetry was looked for, except any that an order of spins or orbitals brings, so the crystal may be unstable against one.", "The values with spin–orbit coupling rest on a further run, with no atom moved. All the others leave it out.", "The hull is built from a list of measured and predicted phases of these elements, in the same method. Most of those were relaxed by a learned potential and then loosely by DFT, which in a few left the potential's cell as it was.", "In our tests the cohesive energies of 22 transition metals missed by 0.4 eV per atom on average, and a compound carries its elements' errors in proportion.", "The states at the Fermi level are averaged over about 0.1 eV.", "A label such as S1 counts that element's sites, in the structure's order.", "Our list of phases has no other structure of this formula, so none was compared."], "structure": {"cell": {"a": 10.895, "b": 3.5, "c": 6.034, "beta": 99.09}, "sites": [["Ge", "2a", 0, 0, 0], ["Ir", "2d", 0, 0.5, 0.5], ["S", "4i", 0.1161, 0, 0.3694], ["S", "4i", 0.3788, 0, 0.1446]], "relaxed_in": "r²SCAN+rVV10", "before_relaxation": {"source": "a calculated one from the Alexandria database", "space_group": "C2/m", "cell": {"a": 11.579, "b": 3.541, "c": 6.105, "beta": 96.14}, "sites": [["Ge", "2a", 0, 0, 0], ["Ir", "2d", 0, 0.5, 0.5], ["S", "4i", 0.1086, 0, 0.3591], ["S", "4i", 0.3864, 0, 0.1582]]}}, "values": {"formation_energy_eV_per_atom": -0.375, "energy_above_hull_meV_per_atom": 90, "cohesive_energy_eV_per_atom": 4.37, "band_gap_eV": 0.0, "states_at_fermi_level_per_eV_per_atom": 0.79, "unenhanced_sommerfeld_coefficient_mJ_per_K2_per_mol_of_atoms": 1.87, "density_g_per_cm3": 5.75, "volume_Å3_per_atom": 18.93, "magnetic_order": "none", "formation_energy_with_spin_orbit_eV_per_atom": -0.379, "band_gap_with_spin_orbit_eV": 0.0, "states_at_fermi_level_with_spin_orbit_per_eV_per_atom": 0.81, "dimensions_of_bonding": 2, "is_polar": false, "nearest_neighbours_Å": {"Ir–S": 2.33, "Ge–S": 2.38}, "neighbours": {"Ge": "6 S (2 at 2.38 and 4 at 2.44 Å) [GeS₆ octahedron, angles 84 to 96°]", "Ir": "6 S (2 at 2.33 and 4 at 2.37 Å) [IrS₆ octahedron, angles 85 to 95°]", "S1": "2 Ir at 2.37 Å and 1 Ge at 2.38 Å", "S2": "1 Ir at 2.33 Å and 2 Ge at 2.44 Å"}, "shortest_distances_of_other_pairs_Å": {"Ge–Ir": 3.49, "Ge–Ge": 3.5, "Ir–Ir": 3.5}, "lowest_mixture_of_other_formulas": [{"formula": "GeS2", "space_group": "I-42d", "share_of_atoms": 0.5, "formation_energy_eV_per_atom": -0.399, "structure_is_from": "the Materials Project"}, {"formula": "IrS2", "space_group": "Pnma", "share_of_atoms": 0.5, "formation_energy_eV_per_atom": -0.531, "structure_is_from": "the Materials Project"}], "energy_above_that_mixture_meV_per_atom": 90}, "notes_on_the_results": {"notes": ["Through its 6 S, Ge shares edges with 2 Ge and 4 Ir. Through its 6 S, Ir shares edges with 4 Ge and 2 Ir.", "The strongest bonds, judged by their lengths, form layers, and the shortest contact between those is S–S at 3.36 Å.", "The formation energy is relative to diamond Ge, fcc Ir and orthorhombic S₈.", "Weak moments appear on a coarse mesh of k-points, but not on the finest."]}, "run_times": {"relaxation_and_ground_state": ["The learned potential PET-MAD, first guess at the structure, which DFT may not use (6 atoms): 10 s on 4 vCPUs (Intel Xeon).", "r²SCAN+rVV10 single point, 2 runs (6 atoms): 8 s (80 k-points, spin-polarised) and 8 s (300 k-points, light settings) on 4 vCPUs (Intel Xeon).", "r²SCAN+rVV10 single point, 8 runs (spin-polarised, light settings): from 5 s (6 atoms, 300 k-points) to 14 s (12 atoms, 150 k-points) on 16 vCPUs (AMD EPYC), summing to 73 s.", "r²SCAN+rVV10 relaxation, 6 runs (6 atoms): from 19 s (324 k-points, spin-polarised, 10 steps) to 37 s (784 k-points, spin-polarised, 7 steps) on 16 vCPUs (AMD EPYC), summing to 2.6 min.", "r²SCAN+rVV10 single point with band energies (6 atoms, 432 k-points, bands at 551 k-points): 9 s on 16 vCPUs (AMD EPYC).", "r²SCAN+rVV10 single point with density of states (6 atoms, 225 k-points, 1,800-point k-mesh for the density of states): 8 s on 16 vCPUs (AMD EPYC).", "r²SCAN+rVV10+SOC single point with density of states (6 atoms, 225 k-points, 1,800-point k-mesh for the density of states): 17 s on 16 vCPUs (AMD EPYC).", "Together these used 72 vCPU-minutes."]}}